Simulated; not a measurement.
{"formula": "CsRbNiCl4", "space_group": "P2_1/m", "property": "effective masses", "method": {"name": "r²SCAN+U+rVV10 without spin–orbit coupling or phonons, as the bare bands' conductivity masses, averaged over each edge's carriers at 300 K", "program": "The DFT code and BoltzTraP2 26.3.1"}, "notes": ["A carrier's mass is the harmonic mean over directions.", "The distance to the next band is the least at one k-point, among the states within 0.1 eV of the edge.", "The moments are held in their order, which a real crystal may have lost at 300 K. Another order, even of nearly the same energy, can halve or double a heavy mass.", "Values are capped at 50 mₑ. A heavier mass is only rough, and the interpolation's noise can make it far too light.", "These masses can depend strongly on the U, and with the same U two codes differed by a quarter in one of our tests. Real carriers in such a crystal may hop as small polarons, which are left out.", "The remaining notes are on the crystal's structure and ground state.", "In our tests on five chlorides and bromides, the gap in r²SCAN with a U was up to 1.5 eV too narrow.", "r²SCAN+U+rVV10 can choose the wrong magnetic order, or give one to a crystal that really has none."], "caution": "Some of these results are doubtful; see the notes after them.", "structure": {"cell": {"a": 6.478, "b": 7.076, "c": 9.545, "beta": 104.98}, "sites": [["Cs", "2e", 0.2343, 0.25, 0.4078], ["Rb", "2e", 0.6629, 0.25, 0.9657], ["Ni", "2e", 0.1018, 0.25, 0.7885], ["Cl", "2e", 0.1871, 0.25, 0.0357], ["Cl", "2e", 0.7695, 0.25, 0.6411], ["Cl", "4f", 0.2781, -0.002, 0.7338]], "relaxed_in": "r²SCAN+U+rVV10 (U = 2.4 eV on Ni)", "starting_structure": "a calculated one from the Alexandria database"}, "values": {"electron_mass_mₑ": "over 50", "electron_masses_by_direction_mₑ": {"at 3° from the normal to the ab plane": "over 50", "at 3° from a": "over 50", "along b": "over 50"}, "electron_density_of_states_mass_mₑ": 24, "effective_density_of_conduction_states_at_300_K_per_cm3": 2.9e+21, "distance_to_the_next_conduction_band_of_its_spin_eV": 0.0, "hole_mass_mₑ": 6.2, "hole_masses_by_direction_mₑ": {"at 7° from [101]": 2.7, "at 15° from [10−1]": 8.6, "along b": "over 50"}, "hole_density_of_states_mass_mₑ": 4.9, "effective_density_of_valence_states_at_300_K_per_cm3": 2.7e+20, "distance_to_the_next_valence_band_of_its_spin_eV": 0.05}, "ground_state": {"method": "r²SCAN+U+rVV10", "program": "dft", "energy_above_hull_meV_per_atom": 67, "magnetic_order": "antiferromagnetic"}, "notes_on_the_results": {"notes": ["Electrons: 70 mₑ at 3° from the normal to the ab plane, 200 at 3° from a and 230 along b, with a harmonic mean of 130. Their density-of-states mass, with all bands and valleys, is 23.7 mₑ. At the edge's own wavevector, the next band of its spin lies 0.02 eV higher. Among the states within 0.1 eV of the edge, that vertical distance falls to zero.", "Holes: 2.73 mₑ at 7° from [101], 8.62 at 15° from [10−1] and 220 along b, with a harmonic mean of 6.17. Their density-of-states mass, with all bands and valleys, is 4.90 mₑ. At the edge's own wavevector, the next band of its spin lies 0.16 eV lower. Among the states within 0.1 eV of the edge, that vertical distance falls to about 0.05 eV.", "The magnetic cell is twice as large as the crystal's primitive cell. That folds the bands, so the next band can be the same one, brought from another wavevector."], "on_the_method": {"known_error": "We have no test on magnets or on bands as narrow as its electrons' and holes', whose masses depend strongly on the functional and the U, and whose real carriers often hop as small polarons."}}, "run_times": {"this_property": ["r²SCAN+U+rVV10 single point with band energies, 4 runs (28 atoms, 48 k-points, spin-polarised): from 1.8 min (bands at 38 k-points) to 5.2 min (bands at 320 k-points) on 16 vCPUs, summing to 12 min.", "BoltzTraP2, band interpolation and Boltzmann transport (28 atoms, 24 bands, 173 irreducible k-points): 5 s on 4 vCPUs (AMD EPYC).", "Together these used 3.2 vCPU-hours."]}}